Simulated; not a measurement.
{"formula": "TlZnInCl6", "space_group": "P312", "property": "spin–orbit splittings at the band edges", "method": {"name": "r²SCAN with spin–orbit coupling", "program": "dft", "known_error": "In our tests on 11 semiconductors with no atom heavier than tellurium, r²SCAN's split-off energies were typically 5% under the measured ones (in Carrier and Wei, arXiv:cond-mat/0403409), while its gaps are usually too narrow, and its spin splittings have had only one test against measurement (Sakano et al., arXiv:1205.3005)."}, "notes": ["The bands, and so the gap, were made self-consistent with spin–orbit coupling, with no atom moved.", "Coordinates of k are in the reciprocal axes of the conventional cell.", "The remaining notes are on the crystal's structure and ground state.", "Without spin–orbit coupling, the gap in r²SCAN+rVV10 of a halide of Tl or Pb is typically about 10% too narrow.", "With spin–orbit coupling a gap in r²SCAN+rVV10 is usually too narrow, so it needn't be nearer the real one than the gap without."], "values": {"r²SCAN_gap_without_the_coupling_eV": 3.62, "r²SCAN_gap_with_the_coupling_eV": 3.49, "valence_top_at": "near k = (0.67, −0.33, 0.19)", "conduction_bottom_at": "near k = (0.67, −0.33, 0.33)", "valence_spin_splitting_meV": 3, "conduction_spin_splitting_meV": 170}, "structure": {"cell": {"a": 6.445, "c": 6.986}, "sites": [["Tl", "1a", 0, 0, 0], ["Zn", "1d", "1/3", "2/3", 0.5], ["In", "1f", "2/3", "1/3", 0.5], ["Cl", "6l", 0.0078, 0.3734, 0.7046]], "relaxed_in": "r²SCAN+rVV10", "starting_structure": "a calculated one from the Alexandria database"}, "ground_state": {"method": "r²SCAN+rVV10", "program": "dft", "energy_above_hull_meV_per_atom": 27, "magnetic_order": "none"}, "notes_on_the_results": {"notes": ["Without the coupling, neither edge is a threefold level that lies clear of the other bands, so no split-off energy is given.", "Spins at the valence edge: the band's two branches lie 2.7 meV apart. The edge is a valley away from the k-points at which time reversal makes them meet, so it has no linear coefficient.", "Spins at the conduction edge: the band's two branches lie 167 meV apart, with their spins along [0 0 1]. The edge is a valley away from the k-points at which time reversal makes them meet, so it has no linear coefficient. Of such points the band comes nearest to the edge at A, 73 meV higher, near which its branches part by 2αk, with α of 0.30 eV Å across [0 0 1] and next to nothing along it."]}, "run_times": {"this_property": ["r²SCAN single point, 2 runs (9 atoms): 10 s (4×4×4 k-mesh) and 18 s (192 k-points) on 4 vCPUs (Intel Xeon).", "r²SCAN single point with band energies, 3 runs (9 atoms, 4×4×4 k-mesh): from 8 s (bands at 55 k-points) to 24 s (bands at 39 k-points) on 4 vCPUs, summing to 51 s.", "r²SCAN+SOC single point with band energies (9 atoms, 4×4×4 k-mesh, with a search for the band edges over many further k-points): 15 s on 16 vCPUs (Intel Xeon).", "Together these used 9.3 vCPU-minutes."]}}